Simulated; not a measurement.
{"formula": "Ti4Zn3Al2", "space_group": "C2/m", "property": "magnetic ground state among collinear orders", "method": {"name": "r²SCAN", "program": "dft", "known_error": "On metals with no moment on V to Ni or in an f shell in our tests, it told rightly whether a magnet has a net moment or is an antiferromagnet in 4 of 7, gave moments to 7 of 18 that have no magnetic order, and made weak magnets' moments several times too large. Its competing phases and elements may have used any of our builds. Put on one zero, their energies agreed within 0.13 meV per atom in nine of ten, but about one magnetic run in fifty ended in another state."}, "notes": ["The moments are spins alone, and a site's is that within a sphere whose radius is about 0.4 of its atom's shortest bond.", "A label such as Ti1 counts that element's sites, in the structure's order.", "r²SCAN can give a metal moments that are too large, or that the real one lacks, and can choose the wrong order."], "caution": "Some of these results are doubtful; see the notes after them.", "structure": {"cell": {"a": 9.247, "b": 3.786, "c": 8.459, "beta": 107.06}, "sites": [["Ti", "4i", 0.0211, 0, 0.6665], ["Ti", "4i", 0.3244, 0, 0.1136], ["Zn", "2a", 0, 0, 0], ["Zn", "4i", 0.3132, 0, 0.4423], ["Al", "4i", 0.3486, 0, 0.7773]], "relaxed_in": "r²SCAN", "starting_structure": "a calculated one from the Alexandria database"}, "values": {"magnetic_order": "antiferromagnetic", "kind_of_order_is_decided_in_this_method": false, "net_moment_μB_per_formula_unit": 0.0, "site_moments_μB": {"Ti1": [0.79, -0.79], "Ti2": [0.85, -0.85]}, "list_of_orders": [{"order": "parallel spins", "energy_meV_per_magnetic_atom": 0}, {"order": "the ground state's order (spins opposed in none of the Ti1–Ti1 pairs at 2.76 Å, none of the Ti1–Ti2 pairs at 2.77 Å, none of the Ti2–Ti2 pairs at 2.78 Å, none of the Ti1–Ti2 pairs at 3.99 Å and all at 4.04 Å)", "energy_meV_per_magnetic_atom": 0.3}, {"order": "spins opposed in none of the Ti1–Ti1 pairs at 2.76 Å, none of the Ti1–Ti2 pairs at 2.77 Å, all of the Ti2–Ti2 pairs at 2.78 Å, all of the Ti1–Ti2 pairs at 3.99 Å and none at 4.04 Å", "energy_meV_per_magnetic_atom": 0.5}, {"order": "spins opposed in all of the Ti1–Ti1 pairs at 2.76 Å, none of the Ti1–Ti2 pairs at 2.77 Å, all of the Ti2–Ti2 pairs at 2.78 Å, all of the Ti1–Ti2 pairs at 3.99 Å and none at 4.04 Å (0.6 μB on Ti)", "energy_meV_per_magnetic_atom": 18.4}]}, "ground_state": {"method": "r²SCAN", "program": "dft", "energy_above_hull_meV_per_atom": 110}, "notes_on_the_results": {"notes": ["By their coarse meshes of k-points, the list's energies can be several meV off.", "The magnetic order is undecided, since the lowest states are too close to rank with confidence. One of them has a net moment of 4.1 μB per formula unit, and the values are for another. Spins are parallel out to 3.99 Å, and opposed in all of the Ti1–Ti2 pairs at 4.14 Å and in all of the Ti2–Ti2 pairs at 4.23 Å.", "This is the lowest state found from 25 collinear starts. The list's distances and energies, per Ti, are from rougher runs with fewer k-points, on the structure relaxed from parallel spins. With the two compared states relaxed and with the full k-points, this state lies 3.1 meV per Ti below parallel spins. The list leaves out further states, from +5.3 up."]}}